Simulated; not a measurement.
{"formula": "SrS", "space_group": "Pm-3m", "property": "Seebeck coefficient against doping and temperature", "of": {"carriers": "electrons"}, "method": {"name": "Boltzmann equation at a constant relaxation time, on r²SCAN's bands with spin–orbit coupling", "program": "The DFT code and BoltzTraP2 26.3.1", "known_error": "In our only tests with gaps over 1 eV in r²SCAN, on three oxides and TiCoSb, whose gaps reach 2.2 eV, it fell short of all 14 measured coefficients, typically by a third."}, "notes": ["BoltzTraP2 interpolated the bands from 188 k-points that symmetry leaves distinct, and misses further points near the edges by about 2 meV.", "Each mass is that of one parabolic band with as many electrons and the same conductivity or Seebeck coefficient.", "While one sign of carrier conducts, the coefficient depends on how the relaxation time changes with energy, and not on its length. The second set of values has scattering in proportion to the density of states, which in doped crystals missed measurements by more, nearly always falling short, and sometimes had the wrong sign.", "Doping only moves the Fermi level in the static crystal's bands, which is crude at 10²¹ per cm³. Phonon drag and polarons are left out, and whether the crystal can be so doped or so heated isn't calculated.", "The remaining notes are on the crystal's structure and ground state.", "A real form can lie above another if it is made at high pressure or temperature. DFT can also misrank two forms, as r²SCAN puts rutile above anatase, and hcp Co above bcc.", "The gap in r²SCAN is typically 20 to 30% too narrow, by our tests."], "caution": "Some of these results are doubtful; see the notes after them.", "structure": {"cell": {"a": 3.652}, "sites": [["Sr", "1a", 0, 0, 0], ["S", "1b", 0.5, 0.5, 0.5]], "relaxed_in": "r²SCAN", "starting_structure": "a calculated one from the Materials Project"}, "values": {"net_doping_per_cm3": [1e+18, 1e+19, 1e+20, 1e+21], "seebeck_coefficient_microvolt_per_K": {"300 K": [-470, -276, -109, -43], "600 K": [-572, -375, -193, -81], "900 K": [-642, -445, -257, -114]}, "seebeck_coefficient_with_scattering_by_density_of_states_microvolt_per_K": {"300 K": [-419, -228, -73, -23], "600 K": [-508, -311, -129, -40], "900 K": [-563, -366, -178, -59]}, "conductivity_over_relaxation_time_1e18_per_ohm_m_s": {"300 K": [0.064, 0.63, 6.1, 55], "600 K": [0.061, 0.6, 5.9, 54], "900 K": [0.058, 0.58, 5.7, 53]}, "fermi_level_above_the_conduction_band_bottom_eV": {"300 K": [-0.08, -0.01, 0.08, 0.33], "600 K": [-0.21, -0.09, 0.05, 0.32], "900 K": [-0.37, -0.19, 0.01, 0.3]}, "conductivity_mass_in_electron_masses": {"300 K": [0.44, 0.44, 0.46, 0.52], "600 K": [0.47, 0.47, 0.48, 0.52], "900 K": [0.49, 0.49, 0.49, 0.53]}, "seebeck_mass_in_electron_masses": {"300 K": [0.83, 0.84, 0.86, 1.4], "600 K": [0.92, 0.92, 0.97, 1.4], "900 K": [1.1, 1.1, 1.1, 1.4]}, "highest_power_factor_over_relaxation_time_1e10_W_per_m_K2_s": {"300 K": 10, "600 K": 36, "900 K": 69}, "doping_at_that_power_factor_per_cm3": {"300 K": 8e+20, "600 K": 9e+20, "900 K": 1e+21}, "seebeck_coefficient_at_that_power_factor_microvolt_per_K": {"300 K": -50, "600 K": -84, "900 K": -114}, "with_a_coefficient_of_at_least_100_microvolt_per_K": {"highest_power_factor_over_relaxation_time_1e10_W_per_m_K2_s": {"300 K": 7.4, "600 K": 34}, "doping_at_that_power_factor_per_cm3": {"300 K": 7e+19, "600 K": 6e+20}, "seebeck_coefficient_at_that_power_factor_microvolt_per_K": {"300 K": -130, "600 K": -101}}, "gap_of_these_bands_eV": 2.21}, "ground_state": {"method": "r²SCAN", "program": "dft", "energy_above_hull_meV_per_atom": 302, "magnetic_order": "none"}, "notes_on_the_results": {"notes": ["The bands have a gap of 2.21 eV, against a gap of 2.21 eV without spin–orbit coupling.", "Within 0.3 eV of their bottom, the conduction bands have minima at Γ (one valley, shared by 2 bands) and at M (3 valleys, 0.19 eV higher). Valleys with a barrier of under 15 meV between them count as one.", "The highest power factor is sought among the dopings of 10¹⁷ to 10²¹ per cm³ that give the coefficient the carriers' own sign, and leave the Fermi level within 0.5 eV of the gap. At 900 K it is still rising at one of those limits. At 300 and 600 K its coefficient is under 100 μV/K in size, so the carriers' own conduction of heat would leave a poor thermoelectric.", "The remaining notes are on the crystal's structure and ground state.", "The crystal lies 302 meV per atom above another structure of this formula, a measured one (COD 7101265) in space group Fm-3m."]}, "run_times": {"this_property": ["r²SCAN+SOC single point with band energies, 4 runs (2 atoms, 256 k-points): from 7 s (bands at 70 k-points) to 10 s (bands at 87 k-points) on 4 vCPUs (Intel Xeon), summing to 32 s.", "BoltzTraP2, band interpolation and Boltzmann transport (2 atoms, 5 bands, 188 irreducible k-points): 23 s on 4 vCPUs (AMD EPYC).", "BoltzTraP2, band interpolation and search for valleys (2 atoms, 5 bands, 188 irreducible k-points): 17 s on 4 vCPUs (AMD EPYC).", "Together these used 4.8 vCPU-minutes."]}}